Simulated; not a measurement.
{"formula": "Mn2Mo3O8", "space_group": "P6_3mc", "property": "relaxed structure and ground state", "method": {"name": "BEEF-vdW", "program": "VASP 6.6.1", "in_general": "The crystal is relaxed with density functional theory in VASP, a plane-wave PAW code, using BEEF-vdW, a nonlocal van der Waals functional that was trained on molecules, solids and surfaces, with spin. DFT starts from a learned potential's guess (PET-MAD or PET-OMat) where that lies near the starting structure, and from the starting structure too where the guess goes far. A few collinear magnetic orders are tried wherever a moment survives, and the relaxation keeps the starting symmetry unless such an order lowers it. All this is at 0 K, for perfectly ordered crystals, without zero-point energy, spin–orbit coupling or a Hubbard U. VASP gives the energies, forces and stresses, and our own optimiser moves the atoms and the cell, with the stress corrected for the finite cutoff."}, "structure": {"cell": {"a": 5.85, "c": 10.355}, "sites": [["Mn", "2b", "1/3", "2/3", 0], ["Mn", "2b", "1/3", "2/3", 0.4358], ["Mo", "6c", 0.1451, 0.8549, 0.7012], ["O", "2a", 0, 0, 0.0637], ["O", "2b", "1/3", "2/3", 0.8033], ["O", "6c", 0.1639, 0.8361, 0.3159], ["O", "6c", 0.4882, 0.5118, 0.5904]], "relaxed_in": "BEEF-vdW", "starting_structure": "a measured one from the Crystallography Open Database", "before_relaxation": {"space_group": "P6_3mc", "cell": {"a": 5.8, "c": 10.242}, "sites": [["Mn", "2b", "1/3", "2/3", 0], ["Mn", "2b", "1/3", "2/3", 0.4382], ["Mo", "6c", 0.1459, 0.8541, 0.702], ["O", "2a", 0, 0, 0.0642], ["O", "2b", "1/3", "2/3", 0.8036], ["O", "6c", 0.1646, 0.8354, 0.3166], ["O", "6c", 0.4874, 0.5126, 0.5918]]}}, "values": {"volume_Å3_per_atom": 11.8, "density_g_per_cm3": 5.69, "formation_energy_eV_per_atom": -1.838, "band_gap_eV": 0.94, "least_direct_gap_eV": 1.03, "magnetic_order": "ferrimagnetic", "net_spin_moment_μB_per_formula_unit": 0.0, "largest_atomic_spin_moment_μB": 4.06}, "measured": ["Measured at an unlisted temperature: a = 5.800 Å and c = 10.242 Å (Abe et al., Journal of Solid State Chemistry, 2009; COD 1563739). The relaxed volume is 2.9% larger. In the measured cell, the relaxed fractional coordinates put every atom within 0.02 Å of its measured place."], "notes_on_the_results": {"notes": ["Relaxed Mn₂Mo₃O₈: space group P6_3mc, 26 atoms in the primitive cell, 11.80 Å³ per atom, 5.69 g/cm³", "Neighbours: Mn1 has 4 O at 2.04 Å [MnO₄ tetrahedron, angles 101 to 117°]. Mn2 has 6 O (3 at 2.12 and 3 at 2.24 Å) [MnO₆ octahedron, angles 75 to 98°]. Mo has 6 O at 1.97 to 2.18 Å and 2 Mo at 2.55 Å [MoO₆ octahedron, uneven bonds, angles 78 to 101°]. O1 has 3 Mo at 2.05 Å. O2 has 1 Mn at 2.04 Å and 3 Mo at 2.18 Å. O3 has 2 Mo at 1.97 Å and 1 Mn at 2.12 Å. O4 has 2 Mn at 2.04 and 2.24 Å and 2 Mo at 2.10 Å. The shortest Mn–Mo distance is 3.34 Å and Mn–Mn 3.44 Å.", "DFT ends in this structure both from the starting structure and from a learned potential's guess.", "Formation energy: −1.838 eV per atom, from α-Mn (space group I-43m, taken as ferrimagnetic, unlike the real metal), bcc Mo (space group Im-3m) and O₂ molecules.", "Magnetism: ferrimagnetic, with no net moment. Spins are opposed in all of the Mn1–Mn2 pairs at 3.44 Å and in all at 4.51 Å. The moments within atomic spheres, whose radii are about 0.4 of each atom's shortest bond and so grow with it, are Mn1 3.90, Mn2 −4.06, O2 0.03 μB.", "This is the lowest state found from 30 collinear starts. On one structure close to the final one, rougher runs with fewer k-points give the states these energies in meV per Mn, by the share of Mn1–Mn2 pairs that are opposed: this order (all at 3.44 Å and all at 4.51 Å), −33; all at 3.44 Å and none at 4.51 Å, −31; 2/3 at 3.44 Å and all at 4.51 Å, −25; none at 3.44 Å and all at 4.51 Å, −8.7; parallel, 0. With each relaxed and with the full k-points, this state lies 31 meV per Mn below parallel spins.", "Band gap (BEEF-vdW): 0.94 eV, from the top of the valence bands at M in the spin of the negative moments to the bottom of the conduction bands at M in the other. The least direct gap within one spin is 1.03 eV, at M."]}, "run_times": {"this_calculation": ["VASP, BEEF-vdW single point, 53 runs (spin-polarised): from 85 s to 95 min (both of those: 26 atoms, 48 k-points, light settings) on 32 vCPUs, summing to 10 h.", "The learned potential PET-OMat, finite-difference Hessian to precondition DFT's relaxation, 11 runs: from 10 s to 22 s (both of those: 26 atoms) on 4 vCPUs, summing to 2.4 min.", "VASP, BEEF-vdW relaxation, 10 runs (spin-polarised): from 7.4 min (26 atoms, 48 k-points, 4 steps) to 2.6 h (26 atoms, 75 k-points, 20 steps) on 32 vCPUs, summing to 6.4 h.", "VASP, BEEF-vdW relaxation, unconverged (52 atoms, 16 k-points, spin-polarised, 26 steps): 6.0 h on 32 vCPUs (AMD EPYC).", "VASP, BEEF-vdW single point with band energies (26 atoms, 60 k-points, bands at 142 k-points, spin-polarised): 45 min on 32 vCPUs (AMD EPYC).", "Together these used 746 vCPU-hours."]}}